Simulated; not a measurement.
{"formula": "Ba5SrO6", "space_group": "C2/m", "property": "point defect", "of": {"defect": "K on Ba's site", "site": ["Ba", "4g", 0, 0.3355, 0]}, "method": {"name": "r²SCAN supercell at one k-point, searched from several starting structures in PBEsol, relaxed in VASP, given its energies by single points in our DFT code, corrected for its size, and set against HSE06's band edges", "program": "VASP 6.6.1 for the supercells' structures, with our DFT code for their energies, our DFT code for the band edges and the permittivity, and pydefect 0.10.1 for the correction", "known_error": "Twenty-four acceptors' levels were 0.26 eV from measured ones on average, and mostly too deep, and localised holes were up to 0.8 eV too deep; formation energies were 0.5 eV off for Schottky and Frenkel pairs, nearly all in halides, and a like calculation of neutral oxygen vacancies was 0.8 eV off. All those tests but the oxygen vacancies' had VASP's energies for the supercells, and not our DFT code's. The cells weren't relaxed again in our DFT code, which would usually change the energies only slightly. A capture's relaxation and emission peak are more sensitive to that."}, "notes": ["Charges from +1 to −1 were calculated, in a supercell of 48 atoms whose images lie 10.3 Å apart. There, at one mean-value k-point, away from Γ, VASP relaxed twelve defect structures with PBEsol, and then, with r²SCAN, the best at each charge that the defect held. A relaxation stops, often at its first step in the second functional, once it is predicted to gain under 4 meV more in the first or 8 meV in the second, and that gain is counted. One that runs out of steps may have up to 50 meV left. The size correction (after Kumagai and Oba) uses a static permittivity of 47 to 50 by axis. Of three sites it is on the one that is lowest at a charge of −1, by 0.01 and 0.09 eV in PBEsol. Its other charges were started only there, and on another site its levels may differ.", "The remaining notes are on the crystal's structure and ground state.", "The gap in r²SCAN is typically 20 to 30% too narrow, by our tests."], "caution": "Some of these results are doubtful; see the notes after them.", "values": {"host_band_gap_eV": 3.48, "stable_charges": null, "transition_levels": [{"charges": "0/-1", "above_valence_band_eV": null, "below_conduction_band_eV": null}], "formation_energy_with_fermi_level_at_valence_band_top_eV": {"+1": null, "0": 0.55, "-1": 1.04}, "formation_energy_with_fermi_level_in_mid_gap_eV": -0.7, "growth_for_these_energies": {"favours_the_defect": "most", "chemical_potentials_from_elements_at_0_K_eV": {"K": -1.14, "Ba": -4.3}, "in_equilibrium_with": ["the phases into which the crystal would decompose, in its place", "solid BaO from the Materials Project", "solid K₂O₂ from the Materials Project"]}, "unpaired_electrons": {"0": 1, "-1": 0}, "capture_of_a_carrier": {"charge_before": 0, "captures": "electron", "zero_phonon_line_eV": 2.99, "relaxation_energy_eV": 0.66, "mean_phonon_energy_meV": 34, "huang_rhys_factor": 19.2, "classical_barrier_to_nonradiative_capture_eV": 2.05, "emission_peak_if_radiative_eV": 2.33, "emission_width_at_300_K_eV": 0.47}}, "structure": {"cell": {"a": 6.717, "b": 11.636, "c": 6.706, "beta": 109.49}, "sites": [["Ba", "2a", 0, 0, 0], ["Ba", "4g", 0, 0.3355, 0], ["Ba", "4h", 0, 0.1672, 0.5], ["Sr", "2d", 0, 0.5, 0.5], ["O", "4i", 0.2611, 0, 0.7452], ["O", "8j", 0.2415, 0.3398, 0.7439]], "relaxed_in": "r²SCAN", "starting_structure": "a calculated one from the Alexandria database"}, "ground_state": {"method": "r²SCAN", "program": "our DFT code", "energy_above_hull_meV_per_atom": 13, "magnetic_order": "none"}, "notes_on_the_results": {"notes": ["Aligned by the mean electrostatic potential, HSE06's valence-band top lies 0.73 eV below r²SCAN's, and its conduction-band bottom 0.30 eV above r²SCAN's, whose gap is 2.45 eV with the supercell's settings. Unless it is said below, a deep level stays put while those edges move, so its depth changes by that edge's shift.", "The formation energies and levels are from single points in our DFT code with r²SCAN, at the same k-point, on the structures that VASP relaxed: the perfect cell's and the defect's at charges of +1 and −1, and also as the trapped hole distorts it. The elements' energies are our DFT code's too, as the chemical potentials are. The structures, the spins, the orbitals that decide which states count and the relaxation that follows a capture are VASP's. So are r²SCAN's own gap and band edges above, and the energy by which the perfect crystal traps a carrier, which therefore compares only roughly with the energies here.", "At the level (0/−1) the hole is localised on a pair of O that were 5.43 Å apart. Its energy is taken from the orbital that it empties, in the distorted cell with that orbital filled, since r²SCAN would spread it out, and moves with the valence-band top from r²SCAN to HSE06. It isn't known whether the defect can turn positive, since no starting structure put a second hole into the first one's distortion.", "At a charge of −1, it has 6 O at 2.82 to 2.98 Å, where Ba had 6 O at 2.71 to 2.85 Å. At a charge of 0 the defect has the localised hole. It is shared by two O, which close from 5.43 to 5.18 Å and hold 49% and 28% of its orbital.", "At a charge of +1 it or the atoms near it can rearrange, but the best such structure that was found didn't come out stable: it has 6 O at 2.45 to 2.92 Å, where Ba had 6 O at 2.71 to 2.85 Å, and lies 0.5 Å off the site, and one O atom has moved 1.3 Å off its site, and two O have formed a bond of 1.55 Å.", "These energies put the crystal 13 meV per atom above its competing phases of other formulas, which is within the functional's error, so it is taken as level with them, which narrows the chemical potentials' range or fixes them.", "At a charge of 0 the defect can capture an electron from the conduction-band bottom, which frees 2.99 eV. The atoms then move, by 2.4 amu^½ Å in mass-weighted distance, and give 0.66 eV to phonons, so the emission peaks at 2.33 eV. Of that relaxation, 0.39 eV is the correction for the cell's size, mostly for the ions' polarisation beyond it. The motion and its forces are only those within the cell. By the forces that set off that motion, the phonons' mean energy is 34 meV, and so the Huang–Rhys factor is 19. That makes the band 0.36 eV wide at half its height in the cold, and 0.47 eV at 300 K. The two states' parabolas cross 2.0 eV up, which is the classical barrier to capture without light. Any error in HSE06's gap passes into these energies. Stiff modes rule the phonons' mean energy, so the Huang–Rhys factor is a lower bound. In our tests in GaN, this method's emission peaks were 0.15 to 0.9 eV too low.", "By this method a hole also traps itself in the perfect crystal, by 0.25 eV, so no more than the rest of its depth binds it to the defect.", "O₂ is taken as no richer than at 1000 K and 1 bar, and all else is at 0 K. With the Fermi level less than 2.44 eV below the conduction-band bottom its energy is below zero, so it would form until it had pushed the Fermi level back.", "Only the nearest neighbours are listed, so longer bonds may be left out. HSE06 often makes so wide a gap too narrow, by a few tenths of an eV or, in the widest, by over 2 eV, so levels may lie further from one edge or both than is given, and one just inside the true gap may be missed. The edges' error also passes into the formation energies of charged states, and of those with a shallow or localised carrier.", "With two or more holes, this defect may have a lower structure than the search found, since two O atoms can then bond, and not every pair was tried. So the values that this is likeliest to change aren't given, and the others are for the structures that were found."]}, "run_times": {"this_property": ["Our DFT code, r²SCAN single point, 5 runs: from 8 s (12 atoms, 36 k-points) to 64 s (48 atoms, 1 k-point, charged cell) on 4 vCPUs (Intel Xeon), summing to 3.0 min.", "Our DFT code, HSE06 single point with band energies (12 atoms, 36 k-points, bands at 1 k-point): 40 s on 16 vCPUs (AMD EPYC).", "Our DFT code, r²SCAN single point with band energies, 2 runs (12 atoms, 100 k-points): 15 s (bands at 4 k-points) and 40 s (bands at 14 k-points) on 4 vCPUs (Intel Xeon).", "Our DFT code, r²SCAN DFPT Γ-point phonons, permittivity and Born charges with their ground state (12 atoms, 4×4×4 k-mesh, further k-points of its own for the field's response): 95 s on 4 vCPUs (Intel Xeon 6975P-C).", "pydefect, finite-size charge corrections, 16 runs: 2 to 4 s each on 4 vCPUs, summing to 37 s.", "Its runs, timed or not, include those on the perfect crystal, and any on an element, but not those behind its hull of competing phases."]}}